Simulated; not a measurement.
{"material": "amorphous Si₀.₆Be₀.₄O₀.₉₇N₀.₄₂ on 4H-SiC", "family": "amorphous insulators on GaN and silicon carbide", "design": {"channel": "4H-SiC", "host": "Si", "guest": "Be", "share": 0.4, "nitrogen": 0.3}, "what": "one periodic stack of amorphous Si₀.₆Be₀.₄O₀.₉₇N₀.₄₂ and 4H-SiC(0001), with two interfaces", "formula": "Be20C120H24N24O56Si150", "method": "Quenched from the melt with the learned potential PET-MAD, and partly relaxed in r²SCAN with the channel's inner planes held. The barriers use this stack's line-up, HSE06 edges for the channel, and dielectric-dependent PBE0 edges for the vibrating glass. The channel is two mirrored halves, whose backs are capped with hydrogen and face each other across a gap.", "check_against_measurements": {"summary": "Barriers for holes were compared with 18 photoemission values from three groups, mostly of simple oxides on GaN. A change of insulator within one group's values was 0.63 eV off, against 1.03 eV for predicting no change, but among the metal oxides alone it was hardly better than predicting no change. Barriers for electrons failed the same check (1.6 eV off, no better than no change), and oxynitrides, the interface's own dipole and the other properties are unchecked.", "properties": {"barrier for holes": {"bar": "missed, with an error in a change of 0.63 eV, where 0.5 was allowed and predicting no change gives 1.03", "least_change_taken_as_resolved": "0.65 eV"}}, "failed": {"barrier for electrons": "an error in a change of 1.63 eV, against a bar of 0.50 and 1.60 for predicting no change"}}, "known_limit": "Against 12 measured cases on GaN and SiC, ten of this method's conduction edges were within about 0.8 eV, as often high as low. MgO's was about 3 eV too low, and that of an oxide of Al and Ti 1.5 eV too high. So a change in the barrier for electrons between insulators was no better than predicting none.", "caveats": ["By our own rule, a cell is partly crystallised if its cations' strongest Bragg peak is over half a perfect crystal's. Glassy ones have 0.15 to 0.4 of it, and some lie between.", "The hybrid's gaps of these glasses can miss those of real films by about 2 eV either way. Silica's is 9.9 eV against a measured 8.9 (Afanas'ev and Stesmans, 2000), and MgO's barriers on GaN are 2.3 eV for holes and 0.1 for electrons, against a measured 1.2 and 2.8 (Supardan and colleagues, 2019)."], "against_photoemission": "This very pair wasn't compared. In the check's SiO₂ on 4H-SiC, the insulator's conduction edge over the channel's valence edge is 0.13 eV above one group's measured value, and the barrier for holes is 0.88 eV above one group's measured value. Nitrogen moves the valence edge, and this design may miss by another amount.", "quench_ps": 13.8, "partly_crystallised": false, "strongest_bragg_peak_of_the_cations": 0.289, "barriers_ev": {"electrons": 1.905, "holes": 1.925}, "r2scan_gap_at_one_k_point_ev": 2.396, "largest_force_left_ev_angstrom": 0.066, "structure_from_learned_potential": {"lattice_angstrom": [[9.228, 5.328, 0.0], [-9.228, 5.328, 0.0], [0.0, 0.0, 44.836]], "sites_fractional": [["Si", 0.9978, 0.5024, 0.6102], ["Si", 0.1689, 0.8357, 0.6083], ["Si", 0.0042, 0.0026, 0.6106], ["Si", 0.1656, 0.3359, 0.6116], ["Si", 0.3311, 0.6681, 0.6099], ["Si", 0.3355, 0.1702, 0.6101], ["Si", 0.4978, 0.514, 0.6147], ["Si", 0.6713, 0.8434, 0.6112], ["Si", 0.5035, 0.0017, 0.6118], ["Si", 0.6699, 0.34, 0.6116], ["Si", 0.8353, 0.6691, 0.6102], ["Si", 0.8378, 0.173, 0.6116], ["C", 0.1657, 0.668, 0.5966], ["C", 0.3386, 0.004, 0.5965], ["C", 0.1683, 0.1705, 0.5969], ["C", 0.3322, 0.5015, 0.5972], ["C", 0.5012, 0.8356, 0.597], ["C", 0.5015, 0.3426, 0.6], ["C", 0.6678, 0.6727, 0.5989], ["C", 0.8386, 0.0059, 0.5975], ["C", 0.668, 0.1707, 0.5982], ["C", 0.8328, 0.5026, 0.5956], ["C", 0.0005, 0.8354, 0.5962], ["C", 0.0019, 0.3378, 0.597], ["Si", 0.1663, 0.6665, 0.5545], ["Si", 0.3349, 0.0008, 0.5546], ["Si", 0.1667, 0.1674, 0.5549], ["Si", 0.3333, 0.4998, 0.5552], ["Si", 0.5002, 0.8338, 0.555], ["Si", 0.5003, 0.3358, 0.556], ["Si", 0.6662, 0.6673, 0.5557], ["Si", 0.8344, 0.0009, 0.5551], ["Si", 0.6667, 0.1674, 0.5555], ["Si", 0.8331, 0.5001, 0.5544], ["Si", 0.9996, 0.8335, 0.5545], ["Si", 0.0003, 0.3339, 0.555], ["C", 0.1667, 0.5, 0.5411], ["C", 0.3333, 0.8333, 0.5411], ["C", 0.1667, 1.0, 0.5411], ["C", 0.3333, 0.3333, 0.5411], ["C", 0.5, 0.6667, 0.5411], ["C", 0.5, 0.1667, 0.5411], ["C", 0.6667, 0.5, 0.5411], ["C", 0.8333, 0.8333, 0.5411], ["C", 0.6667, 1.0, 0.5411], ["C", 0.8333, 0.3333, 0.5411], ["C", 0.0, 0.6667, 0.5411], ["C", 0.0, 0.1667, 0.5411], ["Si", 0.1667, 0.5, 0.4989], ["Si", 0.3333, 0.8333, 0.4989], ["Si", 0.1667, 1.0, 0.4989], ["Si", 0.3333, 0.3333, 0.4989], ["Si", 0.5, 0.6667, 0.4989], ["Si", 0.5, 0.1667, 0.4989], ["Si", 0.6667, 0.5, 0.4989], ["Si", 0.8333, 0.8333, 0.4989], ["Si", 0.6667, 1.0, 0.4989], ["Si", 0.8333, 0.3333, 0.4989], ["Si", 0.0, 0.6667, 0.4989], ["Si", 0.0, 0.1667, 0.4989], ["C", 0.1667, 0.6667, 0.4848], ["C", 0.3333, 0.0, 0.4848], ["C", 0.1667, 0.1667, 0.4848], ["C", 0.3333, 0.5, 0.4848], ["C", 0.5, 0.8333, 0.4848], ["C", 0.5, 0.3333, 0.4848], ["C", 0.6667, 0.6667, 0.4848], ["C", 0.8333, 0.0, 0.4848], ["C", 0.6667, 0.1667, 0.4848], ["C", 0.8333, 0.5, 0.4848], ["C", 0.0, 0.8333, 0.4848], ["C", 0.0, 0.3333, 0.4848], ["Si", 0.1667, 0.6667, 0.4427], ["Si", 0.3333, 0.0, 0.4427], ["Si", 0.1667, 0.1667, 0.4427], ["Si", 0.3333, 0.5, 0.4427], ["Si", 0.5, 0.8333, 0.4427], ["Si", 0.5, 0.3333, 0.4427], ["Si", 0.6667, 0.6667, 0.4427], ["Si", 0.8333, 0.0, 0.4427], ["Si", 0.6667, 0.1667, 0.4427], ["Si", 0.8333, 0.5, 0.4427], ["Si", 0.0, 0.8333, 0.4427], ["Si", 0.0, 0.3333, 0.4427], ["C", 1.0, 0.5, 0.4288], ["C", 0.1667, 0.8333, 0.4288], ["C", 0.0, 0.0, 0.4288], ["C", 0.1667, 0.3333, 0.4288], ["C", 0.3333, 0.6667, 0.4288], ["C", 0.3333, 0.1667, 0.4288], ["C", 0.5, 0.5, 0.4288], ["C", 0.6667, 0.8333, 0.4288], ["C", 0.5, 1.0, 0.4288], ["C", 0.6667, 0.3333, 0.4288], ["C", 0.8333, 0.6667, 0.4288], ["C", 0.8333, 0.1667, 0.4288], ["Si", 1.0, 0.5, 0.3866], ["Si", 0.1667, 0.8333, 0.3866], ["Si", 0.0, 0.0, 0.3866], ["Si", 0.1667, 0.3333, 0.3866], ["Si", 0.3333, 0.6667, 0.3866], ["Si", 0.3333, 0.1667, 0.3866], ["Si", 0.5, 0.5, 0.3866], ["Si", 0.6667, 0.8333, 0.3866], ["Si", 0.5, 1.0, 0.3866], ["Si", 0.6667, 0.3333, 0.3866], ["Si", 0.8333, 0.6667, 0.3866], ["Si", 0.8333, 0.1667, 0.3866], ["C", 0.1667, 0.6667, 0.3725], ["C", 0.3333, 0.0, 0.3725], ["C", 0.1667, 0.1667, 0.3725], ["C", 0.3333, 0.5, 0.3725], ["C", 0.5, 0.8333, 0.3725], ["C", 0.5, 0.3333, 0.3725], ["C", 0.6667, 0.6667, 0.3725], ["C", 0.8333, 0.0, 0.3725], ["C", 0.6667, 0.1667, 0.3725], ["C", 0.8333, 0.5, 0.3725], ["C", 0.0, 0.8333, 0.3725], ["C", 0.0, 0.3333, 0.3725], ["H", 0.1667, 0.6667, 0.3486], ["H", 0.3333, 0.0, 0.3486], ["H", 0.1667, 0.1667, 0.3486], ["H", 0.3333, 0.5, 0.3486], ["H", 0.5, 0.8333, 0.3486], ["H", 0.5, 0.3333, 0.3486], ["H", 0.6667, 0.6667, 0.3486], ["H", 0.8333, 0.0, 0.3486], ["H", 0.6667, 0.1667, 0.3486], ["H", 0.8333, 0.5, 0.3486], ["H", 0.0, 0.8333, 0.3486], ["H", 0.0, 0.3333, 0.3486], ["Si", 0.9944, 0.5, 0.0026], ["Si", 0.1572, 0.8279, 0.9981], ["Si", 0.9914, 0.0012, 0.9988], ["Si", 0.1618, 0.3432, 0.9987], ["Si", 0.3372, 0.6727, 0.0012], ["Si", 0.3291, 0.1683, 0.9993], ["Si", 0.4975, 0.4975, 0.0006], ["Si", 0.665, 0.835, 0.0003], ["Si", 0.4999, 0.9996, 0.9984], ["Si", 0.6579, 0.3311, 0.9995], ["Si", 0.8292, 0.6646, 0.002], ["Si", 0.8266, 0.1731, 0.0008], ["C", 0.1649, 0.6671, 0.0138], ["C", 0.3269, 0.997, 0.0114], ["C", 0.1607, 0.1701, 0.0114], ["C", 0.3318, 0.502, 0.0135], ["C", 0.5001, 0.8352, 0.0148], ["C", 0.4948, 0.3321, 0.0152], ["C", 0.6633, 0.667, 0.0139], ["C", 0.829, 0.0041, 0.0136], ["C", 0.6607, 0.1678, 0.0149], ["C", 0.8275, 0.4976, 0.0151], ["C", 0.9967, 0.8362, 0.0136], ["C", 0.9962, 0.3347, 0.0148], ["Si", 0.1667, 0.6673, 0.0563], ["Si", 0.3321, 0.9993, 0.055], ["Si", 0.1656, 0.1675, 0.0552], ["Si", 0.333, 0.4999, 0.0561], ["Si", 0.5005, 0.834, 0.0564], ["Si", 0.4993, 0.3328, 0.0565], ["Si", 0.6658, 0.6665, 0.0563], ["Si", 0.8325, 0.0008, 0.056], ["Si", 0.6653, 0.1668, 0.0563], ["Si", 0.8318, 0.4988, 0.0568], ["Si", 0.0002, 0.8346, 0.056], ["Si", 0.9994, 0.3334, 0.0567], ["C", 0.1667, 0.5, 0.0701], ["C", 0.3333, 0.8333, 0.0701], ["C", 0.1667, 1.0, 0.0701], ["C", 0.3333, 0.3333, 0.0701], ["C", 0.5, 0.6667, 0.0701], ["C", 0.5, 0.1667, 0.0701], ["C", 0.6667, 0.5, 0.0701], ["C", 0.8333, 0.8333, 0.0701], ["C", 0.6667, 1.0, 0.0701], ["C", 0.8333, 0.3333, 0.0701], ["C", 0.0, 0.6667, 0.0701], ["C", 0.0, 0.1667, 0.0701], ["Si", 0.1667, 0.5, 0.1123], ["Si", 0.3333, 0.8333, 0.1123], ["Si", 0.1667, 1.0, 0.1123], ["Si", 0.3333, 0.3333, 0.1123], ["Si", 0.5, 0.6667, 0.1123], ["Si", 0.5, 0.1667, 0.1123], ["Si", 0.6667, 0.5, 0.1123], ["Si", 0.8333, 0.8333, 0.1123], ["Si", 0.6667, 1.0, 0.1123], ["Si", 0.8333, 0.3333, 0.1123], ["Si", 0.0, 0.6667, 0.1123], ["Si", 0.0, 0.1667, 0.1123], ["C", 0.1667, 0.6667, 0.1264], ["C", 0.3333, 0.0, 0.1264], ["C", 0.1667, 0.1667, 0.1264], ["C", 0.3333, 0.5, 0.1264], ["C", 0.5, 0.8333, 0.1264], ["C", 0.5, 0.3333, 0.1264], ["C", 0.6667, 0.6667, 0.1264], ["C", 0.8333, 0.0, 0.1264], ["C", 0.6667, 0.1667, 0.1264], ["C", 0.8333, 0.5, 0.1264], ["C", 0.0, 0.8333, 0.1264], ["C", 0.0, 0.3333, 0.1264], ["Si", 0.1667, 0.6667, 0.1685], ["Si", 0.3333, 0.0, 0.1685], ["Si", 0.1667, 0.1667, 0.1685], ["Si", 0.3333, 0.5, 0.1685], ["Si", 0.5, 0.8333, 0.1685], ["Si", 0.5, 0.3333, 0.1685], ["Si", 0.6667, 0.6667, 0.1685], ["Si", 0.8333, 0.0, 0.1685], ["Si", 0.6667, 0.1667, 0.1685], ["Si", 0.8333, 0.5, 0.1685], ["Si", 0.0, 0.8333, 0.1685], ["Si", 0.0, 0.3333, 0.1685], ["C", 1.0, 0.5, 0.1824], ["C", 0.1667, 0.8333, 0.1824], ["C", 0.0, 0.0, 0.1824], ["C", 0.1667, 0.3333, 0.1824], ["C", 0.3333, 0.6667, 0.1824], ["C", 0.3333, 0.1667, 0.1824], ["C", 0.5, 0.5, 0.1824], ["C", 0.6667, 0.8333, 0.1824], ["C", 0.5, 1.0, 0.1824], ["C", 0.6667, 0.3333, 0.1824], ["C", 0.8333, 0.6667, 0.1824], ["C", 0.8333, 0.1667, 0.1824], ["Si", 1.0, 0.5, 0.2246], ["Si", 0.1667, 0.8333, 0.2246], ["Si", 0.0, 0.0, 0.2246], ["Si", 0.1667, 0.3333, 0.2246], ["Si", 0.3333, 0.6667, 0.2246], ["Si", 0.3333, 0.1667, 0.2246], ["Si", 0.5, 0.5, 0.2246], ["Si", 0.6667, 0.8333, 0.2246], ["Si", 0.5, 1.0, 0.2246], ["Si", 0.6667, 0.3333, 0.2246], ["Si", 0.8333, 0.6667, 0.2246], ["Si", 0.8333, 0.1667, 0.2246], ["C", 0.1667, 0.6667, 0.2387], ["C", 0.3333, 0.0, 0.2387], ["C", 0.1667, 0.1667, 0.2387], ["C", 0.3333, 0.5, 0.2387], ["C", 0.5, 0.8333, 0.2387], ["C", 0.5, 0.3333, 0.2387], ["C", 0.6667, 0.6667, 0.2387], ["C", 0.8333, 0.0, 0.2387], ["C", 0.6667, 0.1667, 0.2387], ["C", 0.8333, 0.5, 0.2387], ["C", 0.0, 0.8333, 0.2387], ["C", 0.0, 0.3333, 0.2387], ["H", 0.1667, 0.6667, 0.2626], ["H", 0.3333, 0.0, 0.2626], ["H", 0.1667, 0.1667, 0.2626], ["H", 0.3333, 0.5, 0.2626], ["H", 0.5, 0.8333, 0.2626], ["H", 0.5, 0.3333, 0.2626], ["H", 0.6667, 0.6667, 0.2626], ["H", 0.8333, 0.0, 0.2626], ["H", 0.6667, 0.1667, 0.2626], ["H", 0.8333, 0.5, 0.2626], ["H", 0.0, 0.8333, 0.2626], ["H", 0.0, 0.3333, 0.2626], ["O", 0.1196, 0.6829, 0.6948], ["Be", 0.3658, 0.2922, 0.7629], ["Si", 0.6859, 0.0839, 0.7322], ["N", 0.6226, 0.2725, 0.7906], ["O", 0.2006, 0.3061, 0.8972], ["O", 0.5999, 0.9176, 0.7437], ["O", 0.5153, 0.9923, 0.6488], ["O", 0.7909, 0.0155, 0.919], ["O", 0.7298, 0.617, 0.8743], ["O", 0.4186, 0.6794, 0.8086], ["O", 0.7444, 0.7115, 0.7317], ["N", 0.0016, 0.2293, 0.7977], ["N", 0.2711, 0.0803, 0.8874], ["O", 0.4859, 0.5498, 0.6508], ["N", 0.9095, 0.4621, 0.8081], ["O", 0.3344, 0.6433, 0.8648], ["N", 0.6338, 0.3116, 0.961], ["O", 0.4633, 0.3405, 0.9141], ["Be", 0.872, 0.4351, 0.9005], ["O", 0.9925, 0.7566, 0.7335], ["Be", 0.8227, 0.1696, 0.9096], ["O", 0.4042, 0.6564, 0.7481], ["O", 0.1595, 0.3954, 0.7532], ["Si", 0.2278, 0.874, 0.807], ["Si", 0.3203, 0.7116, 0.8961], ["O", 0.7266, 0.3674, 0.8754], ["Be", 0.6297, 0.4375, 0.8645], ["Si", 0.1581, 0.3393, 0.6844], ["Be", 0.7571, 0.6555, 0.8409], ["N", 0.4949, 0.7813, 0.6915], ["O", 0.0308, 0.998, 0.6473], ["N", 0.5454, 0.4172, 0.7481], ["Si", 0.4479, 0.8018, 0.7274], ["Si", 0.9088, 0.8476, 0.7383], ["Be", 0.4746, 0.8445, 0.9465], ["O", 0.2353, 0.7987, 0.8949], ["Si", 0.6679, 0.5902, 0.7579], ["Si", 0.2869, 0.6381, 0.8303], ["O", 0.9762, 0.5016, 0.6465], ["N", 0.3809, 0.9889, 0.7872], ["N", 0.2871, 0.5001, 0.6975], ["Be", 0.187, 0.9066, 0.8908], ["O", 0.9635, 0.0433, 0.8494], ["N", 0.3206, 0.3443, 0.7925], ["N", 0.1538, 0.4655, 0.8193], ["Be", 0.9898, 0.3402, 0.7388], ["O", 0.6652, 0.1169, 0.8952], ["O", 0.4973, 0.4773, 0.9641], ["Si", 0.5944, 0.2932, 0.7548], ["O", 0.1739, 0.853, 0.6446], ["O", 0.9978, 0.298, 0.6986], ["O", 0.4821, 0.8175, 0.9116], ["N", 0.9465, 0.3378, 0.9114], ["Be", 0.1196, 0.3867, 0.9045], ["O", 0.3218, 0.6621, 0.6459], ["Be", 0.8618, 0.1927, 0.6798], ["O", 0.1189, 0.7852, 0.9617], ["O", 0.6345, 0.6806, 0.783], ["Si", 0.8189, 0.9138, 0.9411], ["O", 0.8395, 0.6527, 0.6468], ["Si", 0.3809, 0.0216, 0.75], ["Si", 0.9865, 0.6114, 0.717], ["Be", 0.6361, 0.946, 0.8952], ["O", 0.9646, 0.9925, 0.9621], ["N", 0.7541, 0.9724, 0.8053], ["O", 0.896, 0.9243, 0.7696], ["Si", 0.015, 0.9258, 0.8445], ["Si", 0.7389, 0.4332, 0.8049], ["O", 0.844, 0.175, 0.6471], ["Si", 0.4011, 0.6178, 0.6719], ["O", 0.6717, 0.4961, 0.8288], ["O", 0.1482, 0.3852, 0.9629], ["N", 0.5253, 0.9984, 0.9614], ["N", 0.9201, 0.6, 0.9133], ["Be", 0.372, 0.348, 0.8248], ["O", 0.0001, 0.995, 0.7195], ["Be", 0.5134, 0.1122, 0.8073], ["Si", 0.8022, 0.0324, 0.841], ["Si", 0.5986, 0.9306, 0.6699], ["O", 0.1989, 0.9759, 0.6931], ["O", 0.8393, 0.6516, 0.966], ["O", 0.8705, 0.7945, 0.8249], ["Si", 0.8385, 0.5099, 0.6606], ["O", 0.3397, 0.1915, 0.963], ["Si", 0.6729, 0.1982, 0.8636], ["Be", 0.6472, 0.1642, 0.9555], ["O", 0.6765, 0.8334, 0.9634], ["Be", 0.7786, 0.8357, 0.7975], ["O", 0.6926, 0.3653, 0.6482], ["O", 0.8286, 0.799, 0.9195], ["Be", 0.4861, 0.6827, 0.7805], ["N", 0.5118, 0.1192, 0.8438], ["O", 0.8399, 0.5147, 0.6966], ["O", 0.0075, 0.8339, 0.8761], ["Be", 0.2817, 0.5138, 0.733], ["O", 0.2415, 0.7625, 0.8294], ["N", 0.2957, 0.1263, 0.7448], ["Si", 0.4901, 0.3299, 0.9494], ["O", 0.9844, 0.5025, 0.9646], ["O", 0.708, 0.0671, 0.6944], ["Be", 0.2206, 0.8361, 0.7032], ["Be", 0.9632, 0.3469, 0.9481], ["O", 0.3559, 0.6851, 0.9642], ["O", 0.0893, 0.7519, 0.7863], ["Si", 0.1781, 0.0889, 0.7166], ["Si", 0.1768, 0.9959, 0.6576], ["O", 0.8256, 0.2083, 0.9645], ["Si", 0.8667, 0.7075, 0.8969], ["O", 0.3177, 0.1446, 0.6464], ["N", 0.8246, 0.2115, 0.8436], ["N", 0.3394, 0.8764, 0.7281], ["Si", 0.3198, 0.2608, 0.8916], ["O", 0.2305, 0.5576, 0.9155], ["O", 0.1594, 0.3341, 0.6481], ["N", 0.5651, 0.1489, 0.7354], ["O", 0.7986, 0.5676, 0.7771], ["N", 0.847, 0.1689, 0.7489], ["Si", 0.964, 0.3401, 0.8208], ["Si", 0.3518, 0.1155, 0.8531], ["Si", 0.9784, 0.5831, 0.7782], ["Si", 0.8708, 0.0835, 0.7791], ["N", 0.4096, 0.3088, 0.8557], ["O", 0.682, 0.9244, 0.8639], ["O", 0.677, 0.8698, 0.6476], ["N", 0.9825, 0.5046, 0.7458], ["Si", 0.9692, 0.6399, 0.9492], ["Be", 0.2553, 0.5387, 0.948], ["O", 0.2012, 0.2205, 0.6959], ["Si", 0.1742, 0.3638, 0.7901], ["N", 0.1897, 0.9854, 0.8301]]}, "structure_after_r2scan": {"lattice_angstrom": [[9.228, 5.328, 0.0], [-9.228, 5.328, 0.0], [0.0, 0.0, 44.836]], "sites_fractional": [["Si", 0.9985, 0.4997, 0.6102], ["Si", 0.1692, 0.8328, 0.6084], ["Si", 0.005, 0.9999, 0.6109], ["Si", 0.1666, 0.3328, 0.6116], ["Si", 0.3317, 0.6649, 0.6101], ["Si", 0.3359, 0.1671, 0.6103], ["Si", 0.4984, 0.5102, 0.6143], ["Si", 0.6719, 0.84, 0.611], ["Si", 0.5042, 0.9985, 0.6121], ["Si", 0.6701, 0.3372, 0.6118], ["Si", 0.8357, 0.6662, 0.6106], ["Si", 0.8385, 0.1703, 0.6118], ["C", 0.1666, 0.6657, 0.5967], ["C", 0.3394, 0.0014, 0.5966], ["C", 0.169, 0.168, 0.597], ["C", 0.3325, 0.4989, 0.5972], ["C", 0.5015, 0.8328, 0.5971], ["C", 0.5017, 0.3395, 0.6], ["C", 0.6687, 0.67, 0.5988], ["C", 0.8392, 0.0033, 0.5975], ["C", 0.6683, 0.1682, 0.5984], ["C", 0.8332, 0.5002, 0.5956], ["C", 0.0006, 0.8327, 0.5963], ["C", 0.0027, 0.3353, 0.5972], ["Si", 0.1664, 0.6661, 0.5547], ["Si", 0.3352, 0.0004, 0.5548], ["Si", 0.1667, 0.167, 0.555], ["Si", 0.3332, 0.4993, 0.5552], ["Si", 0.5002, 0.8333, 0.5551], ["Si", 0.5002, 0.3351, 0.556], ["Si", 0.6665, 0.6669, 0.5557], ["Si", 0.8348, 0.0006, 0.5552], ["Si", 0.6668, 0.167, 0.5557], ["Si", 0.8331, 0.4998, 0.5545], ["Si", 0.9994, 0.8329, 0.5547], ["Si", 0.0005, 0.3336, 0.5551], ["C", 0.1667, 0.5, 0.5411], ["C", 0.3333, 0.8333, 0.5411], ["C", 0.1667, 1.0, 0.5411], ["C", 0.3333, 0.3333, 0.5411], ["C", 0.5, 0.6667, 0.5411], ["C", 0.5, 0.1667, 0.5411], ["C", 0.6667, 0.5, 0.5411], ["C", 0.8333, 0.8333, 0.5411], ["C", 0.6667, 1.0, 0.5411], ["C", 0.8333, 0.3333, 0.5411], ["C", 0.0, 0.6667, 0.5411], ["C", 0.0, 0.1667, 0.5411], ["Si", 0.1667, 0.5, 0.4989], ["Si", 0.3333, 0.8333, 0.4989], ["Si", 0.1667, 1.0, 0.4989], ["Si", 0.3333, 0.3333, 0.4989], ["Si", 0.5, 0.6667, 0.4989], ["Si", 0.5, 0.1667, 0.4989], ["Si", 0.6667, 0.5, 0.4989], ["Si", 0.8333, 0.8333, 0.4989], ["Si", 0.6667, 1.0, 0.4989], ["Si", 0.8333, 0.3333, 0.4989], ["Si", 0.0, 0.6667, 0.4989], ["Si", 0.0, 0.1667, 0.4989], ["C", 0.1667, 0.6667, 0.4848], ["C", 0.3333, 0.0, 0.4848], ["C", 0.1667, 0.1667, 0.4848], ["C", 0.3333, 0.5, 0.4848], ["C", 0.5, 0.8333, 0.4848], ["C", 0.5, 0.3333, 0.4848], ["C", 0.6667, 0.6667, 0.4848], ["C", 0.8333, 0.0, 0.4848], ["C", 0.6667, 0.1667, 0.4848], ["C", 0.8333, 0.5, 0.4848], ["C", 0.0, 0.8333, 0.4848], ["C", 0.0, 0.3333, 0.4848], ["Si", 0.1667, 0.6667, 0.4427], ["Si", 0.3333, 0.0, 0.4427], ["Si", 0.1667, 0.1667, 0.4427], ["Si", 0.3333, 0.5, 0.4427], ["Si", 0.5, 0.8333, 0.4427], ["Si", 0.5, 0.3333, 0.4427], ["Si", 0.6667, 0.6667, 0.4427], ["Si", 0.8333, 0.0, 0.4427], ["Si", 0.6667, 0.1667, 0.4427], ["Si", 0.8333, 0.5, 0.4427], ["Si", 0.0, 0.8333, 0.4427], ["Si", 0.0, 0.3333, 0.4427], ["C", 1.0, 0.5, 0.4288], ["C", 0.1667, 0.8333, 0.4288], ["C", 0.0, 0.0, 0.4288], ["C", 0.1667, 0.3333, 0.4288], ["C", 0.3333, 0.6667, 0.4288], ["C", 0.3333, 0.1667, 0.4288], ["C", 0.5, 0.5, 0.4288], ["C", 0.6667, 0.8333, 0.4288], ["C", 0.5, 1.0, 0.4288], ["C", 0.6667, 0.3333, 0.4288], ["C", 0.8333, 0.6667, 0.4288], ["C", 0.8333, 0.1667, 0.4288], ["Si", 1.0, 0.5, 0.3866], ["Si", 0.1667, 0.8333, 0.3866], ["Si", 0.0, 0.0, 0.3866], ["Si", 0.1667, 0.3333, 0.3866], ["Si", 0.3333, 0.6667, 0.3866], ["Si", 0.3333, 0.1667, 0.3866], ["Si", 0.5, 0.5, 0.3866], ["Si", 0.6667, 0.8333, 0.3866], ["Si", 0.5, 1.0, 0.3866], ["Si", 0.6667, 0.3333, 0.3866], ["Si", 0.8333, 0.6667, 0.3866], ["Si", 0.8333, 0.1667, 0.3866], ["C", 0.1667, 0.6667, 0.3725], ["C", 0.3333, 0.0, 0.3725], ["C", 0.1667, 0.1667, 0.3725], ["C", 0.3333, 0.5, 0.3725], ["C", 0.5, 0.8333, 0.3725], ["C", 0.5, 0.3333, 0.3725], ["C", 0.6667, 0.6667, 0.3725], ["C", 0.8333, 0.0, 0.3725], ["C", 0.6667, 0.1667, 0.3725], ["C", 0.8333, 0.5, 0.3725], ["C", 0.0, 0.8333, 0.3725], ["C", 0.0, 0.3333, 0.3725], ["H", 0.1667, 0.6667, 0.3486], ["H", 0.3333, 0.0, 0.3486], ["H", 0.1667, 0.1667, 0.3486], ["H", 0.3333, 0.5, 0.3486], ["H", 0.5, 0.8333, 0.3486], ["H", 0.5, 0.3333, 0.3486], ["H", 0.6667, 0.6667, 0.3486], ["H", 0.8333, 0.0, 0.3486], ["H", 0.6667, 0.1667, 0.3486], ["H", 0.8333, 0.5, 0.3486], ["H", 0.0, 0.8333, 0.3486], ["H", 0.0, 0.3333, 0.3486], ["Si", 0.9958, 0.4975, 0.0027], ["Si", 0.158, 0.8255, 0.9982], ["Si", 0.9931, 0.9981, 0.999], ["Si", 0.1628, 0.3398, 0.999], ["Si", 0.3377, 0.6703, 0.0011], ["Si", 0.3299, 0.1658, 0.9994], ["Si", 0.4985, 0.4949, 0.0005], ["Si", 0.6672, 0.8319, 0.0002], ["Si", 0.5012, 0.9964, 0.9981], ["Si", 0.6593, 0.3284, 0.9997], ["Si", 0.8306, 0.6618, 0.0019], ["Si", 0.8282, 0.1699, 0.0007], ["C", 0.1662, 0.6652, 0.0139], ["C", 0.3281, 0.9951, 0.0113], ["C", 0.1617, 0.1675, 0.0115], ["C", 0.3329, 0.4999, 0.0135], ["C", 0.5015, 0.8325, 0.0146], ["C", 0.4957, 0.3299, 0.0153], ["C", 0.6644, 0.6639, 0.0139], ["C", 0.8305, 0.0016, 0.0136], ["C", 0.6622, 0.1651, 0.0148], ["C", 0.8289, 0.4954, 0.0152], ["C", 0.9974, 0.8336, 0.0137], ["C", 0.9972, 0.3324, 0.0149], ["Si", 0.1669, 0.6669, 0.0562], ["Si", 0.3323, 0.9988, 0.0549], ["Si", 0.1656, 0.167, 0.0552], ["Si", 0.3333, 0.4996, 0.056], ["Si", 0.5007, 0.8336, 0.0562], ["Si", 0.4995, 0.3324, 0.0564], ["Si", 0.666, 0.6659, 0.0562], ["Si", 0.8325, 0.0004, 0.0559], ["Si", 0.6655, 0.1663, 0.0562], ["Si", 0.8318, 0.4982, 0.0567], ["Si", 0.0002, 0.834, 0.0559], ["Si", 0.9994, 0.3329, 0.0566], ["C", 0.1667, 0.5, 0.0701], ["C", 0.3333, 0.8333, 0.0701], ["C", 0.1667, 1.0, 0.0701], ["C", 0.3333, 0.3333, 0.0701], ["C", 0.5, 0.6667, 0.0701], ["C", 0.5, 0.1667, 0.0701], ["C", 0.6667, 0.5, 0.0701], ["C", 0.8333, 0.8333, 0.0701], ["C", 0.6667, 1.0, 0.0701], ["C", 0.8333, 0.3333, 0.0701], ["C", 0.0, 0.6667, 0.0701], ["C", 0.0, 0.1667, 0.0701], ["Si", 0.1667, 0.5, 0.1123], ["Si", 0.3333, 0.8333, 0.1123], ["Si", 0.1667, 1.0, 0.1123], ["Si", 0.3333, 0.3333, 0.1123], ["Si", 0.5, 0.6667, 0.1123], ["Si", 0.5, 0.1667, 0.1123], ["Si", 0.6667, 0.5, 0.1123], ["Si", 0.8333, 0.8333, 0.1123], ["Si", 0.6667, 1.0, 0.1123], ["Si", 0.8333, 0.3333, 0.1123], ["Si", 0.0, 0.6667, 0.1123], ["Si", 0.0, 0.1667, 0.1123], ["C", 0.1667, 0.6667, 0.1264], ["C", 0.3333, 0.0, 0.1264], ["C", 0.1667, 0.1667, 0.1264], ["C", 0.3333, 0.5, 0.1264], ["C", 0.5, 0.8333, 0.1264], ["C", 0.5, 0.3333, 0.1264], ["C", 0.6667, 0.6667, 0.1264], ["C", 0.8333, 0.0, 0.1264], ["C", 0.6667, 0.1667, 0.1264], ["C", 0.8333, 0.5, 0.1264], ["C", 0.0, 0.8333, 0.1264], ["C", 0.0, 0.3333, 0.1264], ["Si", 0.1667, 0.6667, 0.1685], ["Si", 0.3333, 0.0, 0.1685], ["Si", 0.1667, 0.1667, 0.1685], ["Si", 0.3333, 0.5, 0.1685], ["Si", 0.5, 0.8333, 0.1685], ["Si", 0.5, 0.3333, 0.1685], ["Si", 0.6667, 0.6667, 0.1685], ["Si", 0.8333, 0.0, 0.1685], ["Si", 0.6667, 0.1667, 0.1685], ["Si", 0.8333, 0.5, 0.1685], ["Si", 0.0, 0.8333, 0.1685], ["Si", 0.0, 0.3333, 0.1685], ["C", 1.0, 0.5, 0.1824], ["C", 0.1667, 0.8333, 0.1824], ["C", 0.0, 0.0, 0.1824], ["C", 0.1667, 0.3333, 0.1824], ["C", 0.3333, 0.6667, 0.1824], ["C", 0.3333, 0.1667, 0.1824], ["C", 0.5, 0.5, 0.1824], ["C", 0.6667, 0.8333, 0.1824], ["C", 0.5, 1.0, 0.1824], ["C", 0.6667, 0.3333, 0.1824], ["C", 0.8333, 0.6667, 0.1824], ["C", 0.8333, 0.1667, 0.1824], ["Si", 1.0, 0.5, 0.2246], ["Si", 0.1667, 0.8333, 0.2246], ["Si", 0.0, 0.0, 0.2246], ["Si", 0.1667, 0.3333, 0.2246], ["Si", 0.3333, 0.6667, 0.2246], ["Si", 0.3333, 0.1667, 0.2246], ["Si", 0.5, 0.5, 0.2246], ["Si", 0.6667, 0.8333, 0.2246], ["Si", 0.5, 1.0, 0.2246], ["Si", 0.6667, 0.3333, 0.2246], ["Si", 0.8333, 0.6667, 0.2246], ["Si", 0.8333, 0.1667, 0.2246], ["C", 0.1667, 0.6667, 0.2387], ["C", 0.3333, 0.0, 0.2387], ["C", 0.1667, 0.1667, 0.2387], ["C", 0.3333, 0.5, 0.2387], ["C", 0.5, 0.8333, 0.2387], ["C", 0.5, 0.3333, 0.2387], ["C", 0.6667, 0.6667, 0.2387], ["C", 0.8333, 0.0, 0.2387], ["C", 0.6667, 0.1667, 0.2387], ["C", 0.8333, 0.5, 0.2387], ["C", 0.0, 0.8333, 0.2387], ["C", 0.0, 0.3333, 0.2387], ["H", 0.1667, 0.6667, 0.2626], ["H", 0.3333, 0.0, 0.2626], ["H", 0.1667, 0.1667, 0.2626], ["H", 0.3333, 0.5, 0.2626], ["H", 0.5, 0.8333, 0.2626], ["H", 0.5, 0.3333, 0.2626], ["H", 0.6667, 0.6667, 0.2626], ["H", 0.8333, 0.0, 0.2626], ["H", 0.6667, 0.1667, 0.2626], ["H", 0.8333, 0.5, 0.2626], ["H", 0.0, 0.8333, 0.2626], ["H", 0.0, 0.3333, 0.2626], ["O", 0.1268, 0.6753, 0.6941], ["Be", 0.3774, 0.2817, 0.7626], ["Si", 0.6929, 0.071, 0.7324], ["N", 0.6314, 0.2609, 0.79], ["O", 0.2055, 0.2917, 0.8965], ["O", 0.6065, 0.9045, 0.7437], ["O", 0.5171, 0.9864, 0.6492], ["O", 0.799, 0.009, 0.9192], ["O", 0.7369, 0.6081, 0.8738], ["O", 0.4295, 0.6662, 0.8084], ["O", 0.753, 0.7011, 0.7314], ["N", 0.0115, 0.2164, 0.7975], ["N", 0.2815, 0.0694, 0.8872], ["O", 0.487, 0.5428, 0.6505], ["N", 0.9198, 0.4491, 0.8075], ["O", 0.3483, 0.6341, 0.8646], ["N", 0.6337, 0.3057, 0.9614], ["O", 0.4676, 0.3329, 0.9142], ["Be", 0.8808, 0.4272, 0.9004], ["O", 0.0015, 0.746, 0.7337], ["Be", 0.8324, 0.163, 0.9096], ["O", 0.4116, 0.6447, 0.748], ["O", 0.1682, 0.3816, 0.753], ["Si", 0.238, 0.8614, 0.8069], ["Si", 0.3315, 0.7011, 0.8957], ["O", 0.7353, 0.3574, 0.8749], ["Be", 0.6329, 0.4213, 0.8637], ["Si", 0.1628, 0.3303, 0.6843], ["Be", 0.7684, 0.6426, 0.8406], ["N", 0.499, 0.7723, 0.6913], ["O", 0.033, 0.9942, 0.6477], ["N", 0.5554, 0.406, 0.748], ["Si", 0.4536, 0.7904, 0.7274], ["Si", 0.9174, 0.8366, 0.738], ["Be", 0.4762, 0.8408, 0.9462], ["O", 0.2432, 0.7853, 0.8945], ["Si", 0.6779, 0.5784, 0.7575], ["Si", 0.2983, 0.6259, 0.8301], ["O", 0.9762, 0.4969, 0.6464], ["N", 0.3897, 0.9768, 0.7871], ["N", 0.2912, 0.4914, 0.6974], ["Be", 0.1969, 0.8951, 0.8907], ["O", 0.972, 0.0296, 0.8493], ["N", 0.3326, 0.3341, 0.7923], ["N", 0.1651, 0.4521, 0.8195], ["Be", 0.9974, 0.328, 0.7388], ["O", 0.6742, 0.1091, 0.8952], ["O", 0.4981, 0.4729, 0.9641], ["Si", 0.6071, 0.2834, 0.7541], ["O", 0.1742, 0.8485, 0.6447], ["O", 0.002, 0.287, 0.6985], ["O", 0.4913, 0.8103, 0.9117], ["N", 0.9565, 0.3316, 0.9115], ["Be", 0.129, 0.3767, 0.9044], ["O", 0.3229, 0.6559, 0.6462], ["Be", 0.8657, 0.183, 0.6797], ["O", 0.1204, 0.7815, 0.9619], ["O", 0.6444, 0.6683, 0.7827], ["Si", 0.8256, 0.9061, 0.9412], ["O", 0.8397, 0.6483, 0.6472], ["Si", 0.388, 0.0103, 0.7499], ["Si", 0.9954, 0.6013, 0.7167], ["Be", 0.6466, 0.9394, 0.8954], ["O", 0.9695, 0.9877, 0.9623], ["N", 0.7634, 0.9591, 0.8053], ["O", 0.9063, 0.9129, 0.7696], ["Si", 0.0243, 0.913, 0.8441], ["Si", 0.7493, 0.4207, 0.8045], ["O", 0.8457, 0.1711, 0.6473], ["Si", 0.4031, 0.6097, 0.6716], ["O", 0.6835, 0.4845, 0.8284], ["O", 0.1497, 0.3805, 0.963], ["N", 0.5306, 0.9945, 0.9613], ["N", 0.9249, 0.5913, 0.9135], ["Be", 0.3838, 0.3399, 0.8247], ["O", 0.0075, 0.9841, 0.7193], ["Be", 0.524, 0.1003, 0.8068], ["Si", 0.8115, 0.0202, 0.8409], ["Si", 0.6004, 0.9228, 0.6698], ["O", 0.2066, 0.9691, 0.693], ["O", 0.8421, 0.6469, 0.9659], ["O", 0.8807, 0.7816, 0.8245], ["Si", 0.8391, 0.5051, 0.6607], ["O", 0.3405, 0.1889, 0.9631], ["Si", 0.6837, 0.1884, 0.8632], ["Be", 0.6508, 0.1608, 0.9554], ["O", 0.6836, 0.8267, 0.9634], ["Be", 0.7881, 0.8229, 0.7973], ["O", 0.6921, 0.362, 0.6484], ["O", 0.8374, 0.7932, 0.9192], ["Be", 0.4961, 0.67, 0.7801], ["N", 0.5221, 0.1078, 0.8434], ["O", 0.8462, 0.5074, 0.6967], ["O", 0.0154, 0.8224, 0.876], ["Be", 0.2887, 0.5025, 0.7331], ["O", 0.2521, 0.7495, 0.829], ["N", 0.3038, 0.116, 0.7448], ["Si", 0.4919, 0.3254, 0.9496], ["O", 0.9874, 0.4986, 0.9647], ["O", 0.7138, 0.0559, 0.6944], ["Be", 0.229, 0.8283, 0.7025], ["Be", 0.9716, 0.3427, 0.9484], ["O", 0.3569, 0.6815, 0.9641], ["O", 0.0986, 0.7393, 0.7863], ["Si", 0.1859, 0.0805, 0.7169], ["Si", 0.1788, 0.9914, 0.6579], ["O", 0.8292, 0.2055, 0.9644], ["Si", 0.8726, 0.6989, 0.8967], ["O", 0.3189, 0.1399, 0.6466], ["N", 0.8351, 0.2, 0.8435], ["N", 0.345, 0.8645, 0.728], ["Si", 0.3271, 0.2487, 0.8912], ["O", 0.2434, 0.5473, 0.9152], ["O", 0.1619, 0.326, 0.6481], ["N", 0.5731, 0.136, 0.7354], ["O", 0.8086, 0.5555, 0.7766], ["N", 0.8545, 0.1558, 0.749], ["Si", 0.9745, 0.3274, 0.8204], ["Si", 0.3621, 0.1032, 0.853], ["Si", 0.9891, 0.5713, 0.7777], ["Si", 0.879, 0.07, 0.779], ["N", 0.4227, 0.299, 0.8558], ["O", 0.6922, 0.9153, 0.8642], ["O", 0.6793, 0.8639, 0.6474], ["N", 0.993, 0.4936, 0.7452], ["Si", 0.9724, 0.6354, 0.9493], ["Be", 0.2615, 0.5327, 0.9482], ["O", 0.2059, 0.212, 0.6965], ["Si", 0.1846, 0.3509, 0.79], ["N", 0.1996, 0.9717, 0.8303]]}, "definitions": "The barrier for holes is the channel's valence edge less the insulator's, and that for electrons is the insulator's conduction edge less the channel's. By our own rule, the glass's valence edge passes over one filled level for every 20 anions, which in oxides usually puts it 0.2 to 0.7 eV under the highest, and with nitrogen can put it further. Its conduction edge passes over up to as many empty levels that are spread over fewer than ten atoms.", "run_times": ["r²SCAN and HSE06 on the channel's crystal (8 atoms): 8 s on 16 vCPUs (Intel Xeon).", "melt, quench and vibrations of the glass with PET-MAD, 6 runs (131 atoms): 2,551 to 3,394 s each on 4 vCPUs (AMD EPYC).", "r²SCAN relaxation of the glass in the DFT code, 6 runs (131 atoms): 163 to 648 s each on 16 vCPUs (AMD EPYC, Intel Xeon).", "levels of the glass in the DFT code, once with HSE06 and twice with dielectric-dependent PBE0, 6 runs (131 atoms): 160 to 333 s each on 16 vCPUs (AMD EPYC, Intel Xeon).", "melt and quench of the insulator on the channel with PET-MAD, 10 runs (298 atoms): 1,390 to 1,984 s each on 16 vCPUs (AMD EPYC).", "r²SCAN relaxation of the stack in the DFT code, 10 runs (394 atoms): 148 to 304 s each on 16 vCPUs (AMD EPYC, Intel Xeon)."]}